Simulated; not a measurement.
{"formula": "C13H20Br2O5", "space_group": "P1", "property": "refractive index and optical absorption", "method": {"name": "r²SCAN+rVV10 by independent particles, moved to HSE06's gap, without excitons, local fields, phonons or spin–orbit coupling", "program": "dft", "known_error": "In our tests on three crystals of molecules or rare-gas atoms the refractive index was 6 to 9% too high, partly because their relaxed cells are denser than the measured ones."}, "notes": ["The onsets rest on HSE06's gap, which is too narrow in such crystals, and leave out excitons, which lower a real edge and so take back much of that error, or reverse it. In our two tests, that gap lay 0.3 and 0.4 eV above the measured edge of absorption.", "Coordinates of k are in the reciprocal axes of the conventional cell.", "The remaining notes are on the crystal's structure and ground state.", "In a crystal of molecules, the gap in r²SCAN+rVV10 was typically 35 to 45% narrower than by G₀W₀ in our tests."], "caution": "Some of these results are doubtful; see the notes after them.", "structure": {"cell": {"a": 5.49, "b": 8.333, "c": 9.127, "alpha": 64.89, "beta": 89.79, "gamma": 89.54}, "sites": [["C", "1a", 0, 0, 0], ["C", "1a", 0.0054, 0.2326, 0.7358], ["C", "1a", 0.1267, 0.9643, 0.1591], ["C", "1a", 0.1687, 0.088, 0.8534], ["C", "1a", 0.4711, 0.8524, 0.6124], ["C", "1a", 0.6274, 0.41, 0.1172], ["C", "1a", 0.6712, 0.774, 0.7333], ["C", "1a", 0.7527, 0.338, 0.2829], ["C", "1a", 0.7879, 0.5141, 0.9697], ["C", "1a", 0.8478, 0.291, 0.8435], ["C", "1a", 0.9333, 0.1867, 0.3217], ["C", "1a", 0.9681, 0.9062, 0.3096], ["C", "1a", 0.9634, 0.4193, 0.9019], ["H", "1a", -0.0042, 0.1381, 0.4476], ["H", "1a", 0.0528, 0.5242, 0.7988], ["H", "1a", 0.0833, 0.8616, 0.4178], ["H", "1a", 0.0944, 0.2302, 0.2441], ["H", "1a", 0.1094, 0.3542, 0.9883], ["H", "1a", 0.23, 0.9958, 0.8051], ["H", "1a", 0.2397, 0.0757, 0.1472], ["H", "1a", 0.3274, 0.1447, 0.8856], ["H", "1a", 0.2929, 0.8124, 0.6685], ["H", "1a", 0.4872, 0.996, 0.5535], ["H", "1a", 0.4914, 0.8035, 0.5191], ["H", "1a", 0.494, 0.5082, 0.1173], ["H", "1a", 0.5977, 0.1814, 0.1117], ["H", "1a", 0.6063, 0.2951, 0.373], ["H", "1a", 0.673, 0.3439, 0.7857], ["H", "1a", 0.8466, 0.4463, 0.2966], ["H", "1a", 0.8505, 0.7968, 0.3199], ["H", "1a", 0.8877, 0.1801, 0.671], ["H", "1a", 0.8927, 0.6108, 0.9948], ["H", "1a", 0.9221, 0.8772, 0.0054], ["O", "1a", 0.4874, 0.2797, 0.0956], ["O", "1a", 0.6111, 0.612, 0.8435], ["O", "1a", 0.7973, 0.1208, 0.9738], ["O", "1a", 0.8126, 0.0458, 0.3016], ["O", "1a", 0.8643, 0.8448, 0.7321], ["Br", "1a", 0.1874, 0.4214, 0.5648], ["Br", "1a", 0.365, 0.7719, 0.1941]], "relaxed_in": "r²SCAN+rVV10", "starting_structure": "a measured one from the Crystallography Open Database"}, "values": {"refractive_index_at_long_wavelengths": 1.62, "electronic_permittivity": 2.64, "refractive_index_at_589_nm": 1.64, "refractive_index_at_589_nm_by_polarisation": {"at 22° from c": 1.59, "at 18° from a": 1.64, "at 39° from b": 1.68}, "birefringence_at_long_wavelengths": 0.079, "birefringence_at_589_nm": 0.084, "abbe_number": 57, "onset_of_direct_absorption_at_1_per_μm_eV": 5.81, "onset_above_band_gap_eV": 0.08, "onset_of_direct_absorption_at_10_per_μm_eV": 6.26, "direct_absorption_at_589_nm_per_μm": 0, "efficiency_of_an_ideal_solar_cell_0.5_μm_thick_by_direct_absorption_percent": 0.0}, "ground_state": {"method": "r²SCAN+rVV10", "program": "dft", "energy_above_hull_meV_per_atom": 200, "magnetic_order": "none"}, "notes_on_the_results": {"notes": ["Every transition is moved up by 1.26 eV, which makes the least direct gap 5.77 eV, as in HSE06. The band gap in HSE06 is 5.72 eV, and without phonons nothing is absorbed between the two.", "The transition across r²SCAN+rVV10's least direct gap, at the zone-boundary point k = (0.5, 0, 0), is weak: its Kane energy 2|p|²/m is 0.05 eV, as a mean over polarisations. The first transition at that point whose mean Kane energy is 1 eV or more lies 2.42 eV higher.", "Some polarisation reaches 1 per μm at 5.77 eV, but from 6.02 to 6.20 eV none does, and only at 6.29 eV do they all. The first polarisation lies at 59° from b and the last at 12° from c, 48° apart. In between, the strongest absorption falls back to 0.00 per μm, at 6.16 eV.", "Up to 13 eV, the mean ε₂, smoothed by 0.1 eV, has peaks of 0.43 at 6.3 eV, 0.90 at 7.6 eV and 3.1 at 9.5 eV.", "A weaker band lies below the main absorption, and the onset at 1 per μm may be either's.", "The remaining notes are on the crystal's structure and ground state.", "Its volume ends 5% smaller than in the measured structure from which it began. The calculation leaves out thermal and zero-point expansion."]}, "run_times": {"this_property": ["HSE06 single point with band energies (40 atoms, 18 k-points, bands at 6 k-points): 30 s on 16 vCPUs (Intel Xeon).", "r²SCAN+rVV10 single point with independent-particle optics (40 atoms, 45 k-points, 152 bands, k·p interpolation between the k-points): 27 s on 16 vCPUs (AMD EPYC).", "r²SCAN+rVV10 single point with independent-particle optics (40 atoms, 45 k-points, 1 k-point for the optics, 64 empty bands): 24 s on 16 vCPUs (AMD EPYC).", "Together these used 22 vCPU-minutes."]}}